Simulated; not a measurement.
{"formula": "AuZrF6", "space_group": "P-1", "property": "magnetic ordering temperature, exchange couplings and magnons", "method": {"name": "r²SCAN+rVV10 fit to collinear orders' energies, with a classical Monte Carlo", "program": "The DFT code and UppASD 6.0.2", "known_error": "On insulators in our tests, it came within a quarter of the measured ordering temperature for 8 of 17, and was mostly too high."}, "notes": ["The couplings are from the energies of collinear orders, with the relaxed crystal held. 20 runs were made, in cells of up to 32 atoms. The k-meshes have 24 to 48 points.", "The magnons are from linear spin-wave theory without anisotropy.", "The Curie–Weiss temperature is much rougher than an ordering temperature, and can have the wrong sign where couplings compete.", "A coupling's neighbours are the number of such pairs that an atom of its first site has, on average.", "With the same couplings, quantum spins S would have mean-field and Curie–Weiss temperatures (S + 1)/S times as large as these classical ones.", "The values leave out spin–orbit coupling.", "The remaining notes are on the crystal's structure and ground state.", "Without a U, the gap in r²SCAN+rVV10 of a compound with moments on an open d shell can be several times too narrow.", "With spin–orbit coupling a gap in r²SCAN+rVV10 is usually too narrow, so it needn't be nearer the real one than the gap without.", "r²SCAN+rVV10 can choose the wrong magnetic order, or give one to a crystal that really has none."], "caution": "The crystal's structure or ground state is in some doubt; see the notes after the results.", "values": {"neel_temperature_K": null, "mean_field_temperature_K": 21, "curie_weiss_temperature_K": -21, "model_keeps_the_order": true, "magnon_bandwidth_meV": 11, "fastest_magnon_speed_km_per_s": 12, "slowest_magnon_speed_km_per_s": 0.79, "mean_spins_with_what_they_induce_μB": {"Au": 1.0}, "chief_couplings": [{"pair": "Au–Au", "distance_Å": 4.9, "neighbours": 2, "spins": "opposed", "J_meV": -0.05}, {"pair": "Au–Au", "distance_Å": 5.19, "neighbours": 2, "spins": "opposed", "J_meV": -0.24}, {"pair": "Au–Au", "distance_Å": 7.51, "neighbours": 2, "spins": "opposed", "J_meV": -2.38}]}, "structure": {"cell": {"a": 4.904, "b": 5.193, "c": 5.762, "alpha": 86.44, "beta": 69.09, "gamma": 60.68}, "sites": [["Au", "1a", 0, 0, 0], ["Zr", "1g", 0, 0.5, 0.5], ["F", "2i", 0.1185, 0.1524, 0.2634], ["F", "2i", 0.2139, 0.2046, 0.7209], ["F", "2i", 0.4286, 0.4757, 0.2849]], "relaxed_in": "r²SCAN+rVV10", "starting_structure": "a calculated one from the Alexandria database"}, "ground_state": {"method": "r²SCAN+rVV10", "program": "dft", "energy_above_hull_meV_per_atom": 143, "magnetic_order": "antiferromagnetic"}, "notes_on_the_results": {"notes": ["They are fitted to E = −Σ J e·e over pairs of unit vectors, so a positive J favours parallel spins. There are 7 couplings, out to 7.5 Å, which take in those of longer bonds. Of the couplings, 4 are too small to tell from none, and taken as none. The fit misses the energies by 0.02 meV per spin, where those energies span 5.4 meV per spin.", "All of one atom's couplings add up to: Au +5.34 meV. In such a sum each counts as positive where it favours this order. In the model, parallel spins lie 5.3 meV per spin above this order, with the structure held.", "In the model this order is stable against every small turn, so no spiral, canting or other order lies lower.", "In a classical Monte Carlo (UppASD) it orders at 8.0 K, against 21 K in mean field. In one direction the order has next to no stiffness, so the Monte Carlo's figure depends much on the shape of the sample that was simulated, and isn't given as a value.", "The remaining notes are on the crystal's structure and ground state.", "Learned potentials relaxed some other structures of this formula and put them higher, and DFT didn't calculate them, so one may still be lower."]}, "run_times": {"this_property": ["r²SCAN+rVV10 single point, 20 runs (spin-polarised): from 5 s (16 atoms, 45 k-points) to 18 s (32 atoms, 24 k-points) on 16 vCPUs, summing to 3.4 min.", "UppASD, classical Heisenberg Monte Carlo temperature scan with the model's ground state and spin waves (2 spins and 6 couplings per cell, supercells of some thousands of spins): 21 s on 16 vCPUs (AMD EPYC).", "Together these used 61 vCPU-minutes."]}}